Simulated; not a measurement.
{"formula": "GeBr2F10", "space_group": "P2_1/c", "property": "lattice thermal conductivity", "of": {"temperature_K": 600}, "method": {"name": "the phonons' Boltzmann equation with three-phonon, four-phonon and isotope scattering, and wave-like tunnelling between branches, on forces from r²SCAN+rVV10", "program": "The DFT code, phono3py 4.13 and FourPhonon 1.3, with our own scripts for the force constants", "known_error": "In our tests near 300 K, some in PBEsol, crystals that were too anharmonic for this method or had imaginary modes came out at 0.3 to 4 times the measured value."}, "notes": ["The crystal is taken as perfectly ordered, and any mixing of its elements on one kind of site, as in a solid solution, would usually lower the conductivity, and greatly if their masses differ widely.", "An element's sites are numbered in the order in which the structure lists them.", "Wavevectors q are in the reciprocal axes of the conventional cell.", "The remaining notes are on the crystal's structure and ground state.", "The gap of a halide in r²SCAN+rVV10 is typically 25 to 35% too narrow, by our tests."], "caution": "Some of these results are doubtful; see the notes after them.", "structure": {"cell": {"a": 5.045, "b": 12.551, "c": 6.46, "beta": 115.41}, "sites": [["Ge", "2a", 0, 0, 0], ["Br", "4e", 0.317, 0.1374, 0.6628], ["F", "4e", 0.0104, 0.1823, 0.4226], ["F", "4e", -0.0093, 0.0403, 0.7229], ["F", "4e", 0.2873, 0.5979, 0.5358], ["F", "4e", 0.2692, 0.0951, 0.1425], ["F", "4e", 0.4469, 0.7141, 0.9101]], "relaxed_in": "r²SCAN+rVV10", "starting_structure": "a calculated one from the Materials Project"}, "values": {"conductivity_W_per_m_K": null}, "ground_state": {"method": "r²SCAN+rVV10", "program": "dft", "energy_above_hull_meV_per_atom": 0, "magnetic_order": "none"}, "notes_on_the_results": {"notes": ["The conductivity isn't settled, since at 600 K the calculated widths of its phonons are on average 23.3% of their frequencies, counting none as over 100%, and we trust this perturbation theory only up to 8%. Without four-phonon scattering, whose calculated rates are unsure once they are so high, the mean width would be 9.3%. The fitted force constants give no imaginary phonon.", "Much of the heat would pass by tunnelling between modes, which this method overestimates in a crystal of weakly bound layers, chains or molecules. The solution itself came to 0.67 W/(m K), as a mean over directions. That and the figures below may be far off, and count as no values. In our tests, crystals that were too anharmonic mostly came out at 0.4 to 0.9 times their measured conductivities, but CuI at 4 times. The force constants were fitted to the forces in 70 randomly displaced supercells, with Born charges found by perturbation theory with r²SCAN.", "By direction, the solution came to 0.88 W/(m K) along a, 0.50 along b and 0.61 along c, and its principal values are 0.50, 0.60 and 0.90. The lowest lies along b. The lowest isn't settled, since much of it is tunnelling between modes, which this method overestimates across weakly bound layers or chains. The middle principal value, 0.60, may be too high, since 82% of it is tunnelling between modes, which this method overestimates across weakly bound chains or molecules.", "The heat capacity is 2.75 MJ/(m³ K). In displacements as large as classical thermal motion's, the cubic forces are 24% of the harmonic ones. The strongest bonds set that figure, which says little of a loosely held atom. Over all the modes, most of which carry little heat, the phonons' widths are on average 23.3% of their frequencies, and would be 9.3% without four-phonon scattering. Four-phonon collisions make 48% of the scattering of those that carry the heat.", "Half of the heat is carried by phonons below 50 cm⁻¹, and nine tenths below 528, in a spectrum that reaches 728 and whose widest gap runs from 585 to 624. Half is carried by free paths of over 0.42 nm, in modes that hold 3.2% of the heat capacity. Half is carried by phonons that are faster than 1.4 km/s, and half by those that live longer than 0.33 ps. These medians follow whichever modes still carry the heat, so more scattering can raise them.", "By frequency, in steps of 100 cm⁻¹ from zero, the shares of the heat are 64, 9, 5, 6, 3 and 8%, with 5% above 600. By branch, counted from the lowest at each wavevector, the first 6 carry 14, 13, 16, 5, 5 and 2%, and the other 72 together 45%.", "These are the 8 modes with the largest shares of the heat on this mesh of 189 wavevectors, each with its number of equivalent wavevectors, its frequency, speed and lifetime, and their joint share: branch 3 at q = (0, 0, 1/7), ×2, 22 cm⁻¹, 2.7 km/s, 2.5 ps, 3.1%; branch 3 at q = (1/9, 0, 0), ×2, 24 cm⁻¹, 2.9 km/s, 1.5 ps, 2.2%; branch 1 at q = (1/9, 0, −1/7), ×2, 13 cm⁻¹, 1.6 km/s, 4.7 ps, 2.0%; branch 2 at q = (0, 0, 1/7), ×2, 17 cm⁻¹, 2.0 km/s, 2.8 ps, 1.9%; branch 1 at q = (1/9, 0, 0), ×2, 14 cm⁻¹, 1.8 km/s, 3.2 ps, 1.7%; branch 2 at q = (1/9, 0, 0), ×2, 16 cm⁻¹, 1.9 km/s, 2.3 ps, 1.4%; branch 1 at q = (0, 0, 1/7), ×2, 13 cm⁻¹, 1.6 km/s, 3.3 ps, 1.4%; branch 2 at q = (1/9, 0, −1/7), ×2, 18 cm⁻¹, 2.0 km/s, 1.8 ps, 1.3%. The modes nearest Γ also stand for the longer waves that the mesh misses, so their shares, and those of the lowest frequencies, depend on the mesh. The four-phonon rates are sampled at random, so the lifetime and share of a mode that is scattered mostly that way can be far off.", "It would be 30% higher without four-phonon scattering, the same with one isotope of each element, and the same by relaxation times, which treat every collision as resisting the flow. Tunnelling between modes gives 82% of it, or 0.55 W/(m K), which is left out of the shares of the heat above. In grains of 100 nm, whose walls scatter every phonon, it is 0.67 W/(m K), or 100% as much. That includes 0.55 W/(m K) of tunnelling, which was calculated again with the walls' scattering added to the modes' widths. Of the heat in those grains, tunnelling aside, half is carried below 50 cm⁻¹ and nine tenths below 528, and the lowest three branches carry 42%. Tunnelling isn't calculated again for the mean values without four-phonon scattering and with one isotope of each element, but is held at 0.55 W/(m K).", "By the fitted force constants, the lowest optical mode at Γ is 36 cm⁻¹, moving the atoms mostly along a, with 45% of its kinetic energy on F, 38% on Br and 17% on Ge; and the lowest mode of the waves that double the cell, at q = (0, 1/2, 0), is 21 cm⁻¹, with 49% of its kinetic energy on F (12% on F3 and 12% on F4), 37% on Br and 15% on Ge. Under 40 cm⁻¹ the fit can be off by tens of cm⁻¹, and can hide a weak instability. A mode can be low because its atoms are heavy, so these shares needn't show which atom is held most loosely.", "At 600 K its phonons are strongly damped. Heat then also shifts their frequencies, which is left out, and can change the value by a third or more.", "A separate calculation of its harmonic spectrum, by frozen waves, found no imaginary mode at its own wavevectors."]}, "run_times": {"this_property": ["Drawing of randomly displaced supercells: 2 s on 4 vCPUs (AMD EPYC).", "r²SCAN+rVV10 single point, 74 runs: from 7 s (78 atoms, 2 k-points) to 28 s (130 atoms, 6 k-points) on 16 vCPUs (AMD EPYC), summing to 15 min.", "r²SCAN DFPT permittivity and Born charges with their ground state (26 atoms, 24 k-points, further k-points of its own for the field's response): 23 s on 16 vCPUs (AMD EPYC).", "phono3py and FourPhonon, phonon Boltzmann transport with three-phonon scattering and randomly sampled four-phonon processes, after a fit of force constants to given forces (26 atoms, 189 three-phonon q-points): 6.7 min on 16 vCPUs (Intel Xeon).", "Together these used 5.8 vCPU-hours."]}}